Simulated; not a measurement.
{"step": "Si2H6* + Cl* → SiH3SiH2* + HCl*", "face": "CsCl-type RuSi(110)", "about": "Part of a network of reactions for the thermal atomic layer deposition of RuSi on itself. The slab was cut from the crystal at rev-vdW-DF2's lattice (a = 2.931 Å), and is 6.3 Å thick, with its lowest 50% of atoms held and Ru and Si outermost. In rev-vdW-DF2 it had the lowest surface energy of 8 endings of 5 low-index faces that aren't polar, each in its smallest cell, at chemical potentials midway between those of the film's equilibria with its two neighbouring solids. In rev-vdW-DF2's tests of this slab with Cl, CO and an adatom, a finer k-mesh than the energies' moved an energy of adsorption by up to 0.03 eV (1.5%), a wider cell (where the site was the same) by 0.02 eV (1.1%), and more held layers by 0.04 eV (2.2%), where the percentages are of those energies' mean size. The film is taken to be this form of the crystal, though it may grow in another, or be amorphous.", "method": "Plane-wave PAW DFT in our DFT code. rev-vdW-DF2 made the structures and vibrations, from starts that learned potentials proposed, and r²SCAN+rVV10, optB88-vdW and RPBE are single points on those structures. optB88-vdW is close kin to rev-vdW-DF2, so their agreement shows little, and RPBE has no dispersion, so it binds large fragments too weakly. A star marks what is adsorbed. Each fragment is alone in its cell on a clean face, where a film that grows is crowded and rough. Energies are electronic, with no zero-point energy unless they say so. The slab is Ru32Si32, with its lowest 32 atoms held, in a cell of 0.97 nm² by 22.5 Å, with a dipole correction. Its k-mesh is 2×2 shifted for structures and 3×3 for energies, which are extrapolated from a Gaussian smearing of 0.2 eV. Each energy had a search for lower electronic states. rev-vdW-DF2's also tested for a magnet, and the other methods have spin only where it found one. Wavenumbers are with the slab held still, so by the reduced mass the stretch of a bond to one of its atoms is too low, by up to about half where that atom is much the lighter. Reactants and products are each at their lowest found, and apart, from runs that aren't among those timed here. For a metal complex that any cycle doses, a whole silane, H2, O2, O3 and N2O, that is only among the forms in which it lands from the gas. Atoms count as bonded within 1.22 times the sum of their covalent radii plus 0.1 Å, and hollows of different stacking aren't told apart.", "search": "The learned potential PET-MAD began 18 scans and 40 guesses with the bonds half made, and refined the lowest, which it also tried at 24 other places. Another learned potential climbed from 32 copies of the lowest tops. DFT tried 2 of the lowest paths, and a lower one may exist. Moves between sites and conformers are taken to be faster than the step. One calculator jumped between all these structures, which is the likely cause of any warning on its trajectory's energy.", "known_errors": ["Against 15 barriers of small molecules on Ru, Rh, Ir and NiAl, derived from measurements (three are those of functionals that match molecular beams, one of them RPBE), the mean absolute error was 0.41 eV (46% of the mean size) in rev-vdW-DF2, 0.50 (55%) in r²SCAN+rVV10, 0.35 (39%) in optB88-vdW and 0.16 (18%) in RPBE. On average rev-vdW-DF2 put the 7 from the gas 0.56 eV (77%) too low, the 5 splittings on the surface 0.29 eV (31%) too low and the 3 recombinations 0.28 eV (22%) too high. In rev-vdW-DF2, 29 differences between them of over 0.2 eV (0.87 on average) were 58% off, and 86% had the right sign. So rev-vdW-DF2 missed our pass mark (0.2 eV and 25%, with differences under 50% off and 85% right in sign). RPBE met it. Trends between faces are barely tested. No measured case had a halogen, a precursor or a large ligand, or was on Mo or a silicide.", "A random 162 steps were searched again on PET-MAD alone, about three times as hard and from another seed. In rev-vdW-DF2 its top was over 0.1 eV lower (about 14% of a typical barrier) in 24, and that much higher in 11. Only 10 of the lower ones were converged saddles that lead to the products, and those were at most 0.5 eV lower.", "As a test of the program alone, VASP made r²SCAN+rVV10 single points on the same structures for 1099 steps of smaller fragments without spin. Its barriers differed from our DFT code's by a mean 0.004 eV (0.6% of their mean size), and by at most 0.03."], "outcome": "The top is a saddle that was converged on DFT's forces, with a negative curvature along its mode. DFT relaxations from its two sides gave the structures before and after it. Those could stop at 0.05 eV/Å, so either may be a shelf and no true minimum.", "top_above_the_reactants_eV": {"rev-vdW-DF2": 0.76, "r²SCAN+rVV10": 0.86, "optB88-vdW": 0.75, "RPBE": 0.73, "range": "0.13 eV, 17% of their mean size (0.11 eV without RPBE)"}, "rates": {"about": "By transition-state theory, at kT/h over the highest in free energy of the top and the two sides, with no tunnelling, diffusion or count of equivalent paths. Where two fragments meet, a constant is per site, and is to be multiplied by both coverages. The adsorbate's atoms vibrate harmonically on a rigid slab, with imaginary modes and those under 50 cm⁻¹ raised to that, which understates the entropy of what is loosely bound.", "°C": [200, 300, 400], "forward": {"rev-vdW-DF2_zero_point_change_to_the_top_eV": -0.09, "rev-vdW-DF2_prefactor_over_the_top_at_300_°C_per_s": "3.7e+12", "log10_rate_constant_per_s": {"rev-vdW-DF2": [4.9, 6.6, 7.6], "r²SCAN+rVV10": [4.1, 5.8, 6.8], "optB88-vdW": [5.3, 6.7, 7.7], "RPBE": [5.7, 6.9, 7.8], "range": [1.6, 1.1, 1.0], "range_without_RPBE": [1.2, 0.9, 0.9]}}, "backward": {"rev-vdW-DF2_zero_point_change_to_the_top_eV": -0.07, "rev-vdW-DF2_prefactor_over_the_top_at_300_°C_per_s": "4.3e+11", "log10_rate_constant_per_s": {"rev-vdW-DF2": [13.0, 13.1, 12.9], "r²SCAN+rVV10": [13.0, 12.9, 12.7], "optB88-vdW": [13.0, 12.9, 12.7], "RPBE": [12.3, 12.2, 12.1], "range": [0.7, 0.9, 0.8], "range_without_RPBE": [0.0, 0.2, 0.2]}}}, "in_rev-vdW-DF2": {"apart": {"Si2H6*": "Si to 2 Ru (×2); H to 1 Ru (×2)", "Cl*": "Cl to 2 Ru", "HCl*": "Cl to 1 Ru", "SiH3SiH2*": "Si to 2 Ru and 2 Si; Si to 2 Ru; H to 1 Ru"}, "along_the_path": {"before": {"eV_against_the_top_on_the_structures_mesh": -0.7, "parting_Si1–H3_Å": 1.69, "forming_H3–Cl9_Å": 2.86, "bonded": "Si to 2 Ru (×2); H to 1 Ru (×2); Cl to 1 Ru"}, "top": {"eV_against_the_top_on_the_structures_mesh": 0.0, "parting_Si1–H3_Å": 2.4, "forming_H3–Cl9_Å": 1.47, "bonded": "Si to 2 Ru (×2); H to 1 Ru; Cl to 1 Ru"}, "after": {"eV_against_the_top_on_the_structures_mesh": -0.01, "parting_Si1–H3_Å": 2.6, "forming_H3–Cl9_Å": 1.36, "bonded": "Si to 2 Ru (×2); H to 1 Ru; Cl to 1 Ru"}}, "at_the_top": {"bonds_to_the_slab_Å": {"Si1–Ru(s)": [2.43, 2.49], "Si5–Ru(s)": [2.41, 2.59], "H7–Ru(s)": [1.73], "Cl9–Ru(s)": [2.63]}, "own_bonds_Å": {"Si1–H2": 1.5, "Si1–H4": 1.5, "Si5–H6": 1.5, "Si5–H7": 1.71, "Si5–H8": 1.5, "H3–Cl9": 1.47}, "bader_charge_e": 0.23, "bader_charges_e": {"Si1": 1.53, "H2": -0.64, "H3": 0.23, "H4": -0.64, "Si5": 1.87, "H6": -0.64, "H7": -0.44, "H8": -0.64, "Cl9": -0.39}, "work_function_eV": {"clean": 5.14, "with_it": 5.22}, "d_band_centre_of_the_bonded_atoms_when_clean_eV": -1.33, "largest_move_of_a_slab_atom_Å": 0.21, "wavenumbers_cm-1": "153i 74 90 101 114 177 226 302 314 355 475 494 516 526 564 616 640 670 915 928 960 1147 1558 2082 2089 2114 2121", "structure_Å": "Si1 0.00 0.00 1.98; H2 -0.99 0.67 2.89; H3 1.39 1.96 1.86; H4 0.97 -0.70 2.89; Si5 -1.70 -2.40 2.06; H6 -0.74 -3.14 2.94; H7 -2.67 -3.77 1.72; H8 -2.71 -1.74 2.94; Cl9 2.15 3.04 2.49; Ru(s) 0.75 1.08 -0.07; Ru(s) -0.91 -1.30 0.06; Ru(s) -2.60 -3.66 -0.01; Ru(s) 2.46 3.48 -0.08"}}, "notes": ["In rev-vdW-DF2, r²SCAN+rVV10, optB88-vdW the top lies below the reactants or the products, so the barrier is only the rise to the higher of those."], "doubts": ["Some of these results are doubtful; see the notes after them."], "notes_on_the_results": {"doubts": ["SiH3SiH2* is 0.63 eV higher in rev-vdW-DF2 in the lowest pose found with no bond past the usual limit."]}, "run_times": ["a search for a fragment's poses with the learned potential PET-MAD (72 atoms): 243 s on 16 vCPUs (AMD EPYC).", "a search for a step's saddles with the learned potential PET-MAD (73 atoms): 645 s on 16 vCPUs (AMD EPYC).", "rev-vdW-DF2 search for a saddle and its ends in our DFT code, with the learned potential PET-MAD choosing the steps (73 atoms): 538 s on 16 vCPUs (AMD EPYC).", "rev-vdW-DF2 relaxation of a slab in our DFT code (64 atoms): 22 s on 16 vCPUs (AMD EPYC).", "rev-vdW-DF2 single point on a slab in our DFT code, with a search for lower electronic states, 3 runs (64 to 73 atoms): 13 to 224 s each on 16 vCPUs (AMD EPYC).", "r²SCAN+rVV10 single point on a slab in our DFT code, with a search for lower electronic states, 2 runs (64 to 73 atoms): 57 to 129 s each on 16 vCPUs (AMD EPYC).", "optB88-vdW single point on a slab in our DFT code, with a search for lower electronic states, 2 runs (64 to 73 atoms): 25 to 52 s each on 16 vCPUs (AMD EPYC).", "RPBE single point on a slab in our DFT code, with a search for lower electronic states, 2 runs (64 to 73 atoms): 15 to 33 s each on 16 vCPUs (AMD EPYC).", "searches for saddles and their ends with a learned potential, and not DFT (73 atoms): 6 s on one shared H100.", "rev-vdW-DF2 force constants of an adsorbate by finite differences in our DFT code, 2 runs (73 atoms): 264 to 426 s each on 16 vCPUs (AMD EPYC)."]}